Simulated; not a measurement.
{"formula": "Y2CoRhGa", "space_group": "Imm2", "property": "relaxed structure and formation energy", "method": {"name": "r²SCAN", "program": "dft", "known_error": "On magnetic metals in our tests, it missed measured formation enthalpies by 0.08 eV per atom and volumes by 2% on average. Its competing phases and elements may have used any of our builds. Put on one zero, their energies agreed within 0.13 meV per atom in nine of ten, but about one magnetic run in fifty ended in another state."}, "notes": ["A learned potential took the relaxation's first steps, and DFT finished it. No distortion of lower symmetry was looked for, except any that an order of spins or orbitals brings, so the crystal may be unstable against one.", "The hull is built from a list of measured and predicted phases of these elements, in the same method. Most of those were relaxed by a learned potential and then loosely by DFT, which in a few left the potential's cell as it was.", "In our tests the cohesive energies of 22 transition metals missed by 0.4 eV per atom on average, and a compound carries its elements' errors in proportion.", "The states at the Fermi level are averaged over about 0.1 eV.", "The formation energy is relative to hcp Y (ferromagnetic in r²SCAN, unlike the real metal; the moments lower that metal by about 40 meV per Y atom), ferromagnetic fcc Co (lower in r²SCAN than its usual form), fcc Rh and α-Ga.", "Our list of phases has no other structure of this formula, so none was compared.", "r²SCAN puts the magnetic metals Cr, Fe and Co too low in energy beside many of their compounds, so one that has been made can seem unstable, most of all where that element is among its competing phases. In our tests, the formation energies of CoSb, Co₂P, Zr₂Co, HfCo₂, FeGe, FeSi and Cr₃Si lay about 0.1 to 0.2 eV per atom above measured ones, but those of Pt's alloys with Cr or Fe (CrPt₃, FePt, FePt₃ and Fe₃Pt) lay about as far below.", "r²SCAN can give a metal moments that are too large, or that the real one lacks, and can choose the wrong order."], "structure": {"cell": {"a": 4.196, "b": 8.341, "c": 5.507}, "sites": [["Y", "4d", 0, 0.2928, 0], ["Co", "2a", 0, 0, 0.2662], ["Rh", "2a", 0, 0, 0.7133], ["Ga", "2b", 0, 0.5, 0.5118]], "relaxed_in": "r²SCAN", "before_relaxation": {"source": "a calculated one from the Open Quantum Materials Database", "space_group": "Imm2", "cell": {"a": 4.11, "b": 8.387, "c": 5.679}, "sites": [["Y", "4d", 0, 0.2982, 0], ["Co", "2a", 0, 0, 0.2602], ["Rh", "2a", 0, 0, 0.7298], ["Ga", "2b", 0, 0.5, 0.5175]]}}, "values": {"formation_energy_eV_per_atom": -0.602, "energy_above_hull_meV_per_atom": 67, "cohesive_energy_eV_per_atom": 4.85, "band_gap_eV": 0.0, "states_at_fermi_level_per_eV_per_atom": 0.55, "unenhanced_sommerfeld_coefficient_mJ_per_K2_per_mol_of_atoms": 1.3, "density_g_per_cm3": 7.05, "volume_Å3_per_atom": 19.28, "magnetic_order": "ferromagnetic", "kind_of_order_is_decided_in_this_method": true, "net_moment_μB_per_formula_unit": 1.04, "dimensions_of_bonding": 3, "is_polar": true, "nearest_neighbours_Å": {"Co–Rh": 2.46, "Co–Ga": 2.52, "Y–Co": 2.85}, "neighbours": {"Y": "3 Co (1 at 2.85 and 2 at 3.01 Å), 3 Rh (1 at 2.91 and 2 at 2.96 Å), 4 Ga (1 at 3.20, 2 at 3.22 and 1 at 3.31 Å) and 5 Y (1 at 3.46 and 4 at 3.53 Å)", "Co": "2 Rh at 2.46 and 3.04 Å, 2 Ga at 2.52 Å and 6 Y (2 at 2.85 and 4 at 3.01 Å)", "Rh": "2 Co at 2.46 and 3.04 Å, 2 Ga at 2.67 Å and 6 Y (2 at 2.91 and 4 at 2.96 Å)", "Ga": "2 Co at 2.52 Å, 2 Rh at 2.67 Å and 8 Y (2 at 3.20, 4 at 3.22 and 2 at 3.31 Å) [distorted icosahedron]"}, "lowest_mixture_of_other_formulas": [{"formula": "Y3Rh2Ga2", "space_group": "Pbcm", "share_of_atoms": 0.525, "formation_energy_eV_per_atom": -0.89, "structure_is_by_analogy": true}, {"formula": "Y3Co8", "space_group": "Im-3m", "share_of_atoms": 0.275, "formation_energy_eV_per_atom": -0.14, "structure_is_by_analogy": true}, {"formula": "YGa", "space_group": "Cmcm", "share_of_atoms": 0.1, "formation_energy_eV_per_atom": -0.764, "structure_is_from": "the Materials Project"}, {"formula": "YRh", "space_group": "Pm-3m", "share_of_atoms": 0.1, "formation_energy_eV_per_atom": -0.874, "structure_is_from": "the Materials Project"}], "energy_above_that_mixture_meV_per_atom": 67}, "run_times": {"relaxation_and_ground_state": ["The learned potential PET-OMat, first guess at the structure, which DFT may not use (5 atoms): 7 s on 4 vCPUs (Intel Xeon).", "r²SCAN single point, 5 runs (5 atoms): from 10 s (96 k-points, spin-polarised) to 41 s (864 k-points, spin-polarised) on 4 vCPUs (AMD EPYC), summing to 2.1 min.", "r²SCAN single point, 7 runs (spin-polarised): from 17 s (10 atoms, 288 k-points, light settings) to 57 s (20 atoms, 288 k-points) on 16 vCPUs (AMD EPYC), summing to 3.5 min.", "r²SCAN relaxation, 3 runs (spin-polarised): from 24 s (5 atoms, 576 k-points, 6 steps) to 38 s (20 atoms, 112 k-points, 4 steps) on 16 vCPUs (AMD EPYC), summing to 97 s.", "r²SCAN single point with band energies (5 atoms, 1,152 k-points, bands at 331 k-points, spin-polarised): 29 s on 16 vCPUs (AMD EPYC).", "Together these used 99 vCPU-minutes."]}}